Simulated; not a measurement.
{"formula": "FeS", "space_group": "P4/nmm", "property": "electric field gradients and quadrupole couplings", "method": {"name": "r²SCAN+rVV10", "program": "dft", "known_error": "In our tests on 74 crystals, none a known magnet or with a U, 83 quadrupole couplings lay typically 10% from the measured ones, but small ones can be far off, and in four salts with nearly degenerate d orbitals Fe's Mössbauer splittings were mostly 1.6 to 3 times too large."}, "notes": ["The gradients are for atoms at rest. Vzz is the tensor's principal value of largest size. A coupling is the size of eQVzz/h, for the isotope's tabulated quadrupole moment Q (Stone, IAEA, INDC(NDS)-0833, 2021).", "The gradients are those of the magnetic state, whose order, uneven filling of the orbitals or slight distortion can give a site a gradient or an asymmetry that the structure's symmetry forbids. Where it makes a site's atoms differ, the largest is given. An NQR line leaves out the hyperfine field of that order, which would split it.", "The remaining notes are on the crystal's structure and ground state.", "In square sheets of Fe in tetrahedra, r²SCAN gives moments that are too large, and often a gap. Real crystals with such sheets are mostly metals, with smaller moments or, as in FeSe and LiFeAs, no magnetic order.", "r²SCAN+rVV10 can choose the wrong magnetic order, or give one to a crystal that really has none."], "caution": "Some of these results are doubtful; see the notes after them.", "values": {"sites": {"Fe": {"Vzz_1e21_V_per_m2": 4.33, "asymmetry": 0.82}, "S": {"Vzz_1e21_V_per_m2": -1.69, "asymmetry": 0.71, "Vzz_axis": "along c", "isotope": "33S", "quadrupole_coupling_size_MHz": 2.83, "highest_NQR_line_MHz": 1.53}}}, "structure": {"origin_choice": 2, "cell": {"a": 3.824, "c": 5.024}, "sites": [["Fe", "2a", 0.75, 0.25, 0], ["S", "2c", 0.25, 0.25, 0.2506]], "relaxed_in": "r²SCAN+rVV10", "starting_structure": "a measured one from the Crystallography Open Database"}, "ground_state": {"method": "r²SCAN+rVV10", "program": "dft", "energy_above_hull_meV_per_atom": 0, "magnetic_order": "antiferromagnetic"}, "notes_on_the_results": {"notes": ["By Löwdin's projections, S's p orbital along the axis of Vzz holds 1.63 electrons, and the two across it 1.57 each on average. These counts move charge from anions to cations, so they compare only between sites with like neighbours, and to about 0.03 electron. So small an imbalance says little about the gradient.", "Where the asymmetry is near 1, Vzz's sign and axis say little.", "The remaining notes are on the crystal's structure and ground state.", "Its volume ends 8% larger than in the measured structure from which it began, which is beyond the usual error.", "Only estimates put some other structures of this formula higher, so one may still be lower. They rest partly on stored DFT results in the DFT code's r²SCAN, shifted by a fit to the scale of the DFT code's r²SCAN+rVV10, and partly on a structure that a learned potential relaxed, and DFT didn't.", "In its magnetic order, a distortion strains the crystal by up to 2.0%, which is averaged out in the structure that is given."]}, "run_times": {"this_property": ["r²SCAN+rVV10 single point with electric field gradients (8 atoms, 245 k-points, spin-polarised): 17 s on 4 vCPUs (AMD EPYC).", "r²SCAN+rVV10 single point (8 atoms, 245 k-points, spin-polarised): 18 s on 4 vCPUs (AMD EPYC).", "Together these used 2.3 vCPU-minutes."]}}